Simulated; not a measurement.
{"series": "Binding of C₂O₄²⁻, to give Mn(II) with n × oxalate, at a net charge of +2 − 2n", "what_changes": "the number of ligands, n", "about": "These values are gathered from the members' own records, and the series may have further members that aren't given here. A pair of members is compared in the methods that have both. The methods disagree on it if two put it in opposite orders, each by more than any stated margin, and it's otherwise too close to tell if one is within that margin. Signs are counted likewise. A percentage is null where the mean size is within the margin. Agreement between methods doesn't show that they're right.", "quantities": [{"quantity": "log₁₀ K of binding, with 12 outer waters", "methods_and_checks": ["Single points in def2-TZVPD and SMD water, with any CCSD(T) in a local approximation (DLPNO) and near its basis limit, on B3LYP-D4's structures and vibrations of the lowest forms that a learned potential proposed, at 25 °C. Any CCSD(T) has ωB97M-V's outer waters. All methods share their arrangements, which scatter by about 6 kJ/mol a solute, so small differences between members may be chance. Against 553 binding constants that were measured, or follow from measured constants, ωB97M-V's values with 12 outer waters were 2.5 powers of ten off on average (50% of their mean size), with a mean error of +1.8. The other methods' average misses were: PBE0-D3(BJ) 3.3, r²SCAN-D4 2.9, CCSD(T) 2.5 (on 131). Between like-charged cases that differ only in the ion or the ligand, the 2741 changes were off by 67% of their measured mean size, and 92% of the 1754 of a power of ten or more had the right sign. Within one oxidation state, the 2708 changes were off by 67% of their measured mean size, and 92% of the 1736 of a power of ten or more had the right sign. The check of ωB97M-V, whose marks were 2 powers of ten, 50% and 85%, was missed."], "members": [{"member": "n = 1", "note": "[Mn(H₂O)₆]²⁺ + C₂O₄²⁻ ⇌ [Mn(C₂O₄)(H₂O)₄] + 2 H₂O.", "ωB97M-V": 6.6, "PBE0-D3(BJ)": 7.4, "r²SCAN-D4": 7.2}, {"member": "n = 2", "note": "[Mn(C₂O₄)(H₂O)₄] + C₂O₄²⁻ ⇌ [Mn(C₂O₄)₂(H₂O)₂]²⁻ + 2 H₂O.", "ωB97M-V": 3.3, "PBE0-D3(BJ)": 3.3, "r²SCAN-D4": 2.7}], "agreement": {"margin": 0.5, "all methods": {"on_each_member's_sign": {"agree": 2, "disagree": 0}, "on_each_pair's_order": {"agree": 1, "disagree": 0}}, "PBE0-D3(BJ) against ωB97M-V": {"on_each_member's_sign": {"agree": 2, "disagree": 0}, "on_each_pair's_order": {"agree": 1, "disagree": 0}, "mean_difference": 0.4, "mean_absolute_difference_as_percent_of_the_mean_size": 8.1, "mean_absolute_difference_in_changes_between_members_as_percent_of_their_mean_size": 24.2}, "r²SCAN-D4 against ωB97M-V": {"on_each_member's_sign": {"agree": 2, "disagree": 0}, "on_each_pair's_order": {"agree": 1, "disagree": 0}, "mean_difference": 0.0, "mean_absolute_difference_as_percent_of_the_mean_size": 12.1, "mean_absolute_difference_in_changes_between_members_as_percent_of_their_mean_size": 36.4}}}, {"quantity": "log₁₀ K of binding, with no outer waters", "methods_and_checks": ["Single points in def2-TZVPD and SMD water, with any CCSD(T) in a local approximation (DLPNO) and near its basis limit, on B3LYP-D4's structures and vibrations of the lowest forms that a learned potential proposed, at 25 °C. Each species' form was chosen by ωB97M-V, allowing for outer waters, and so needn't be its lowest without them, or in another method. Against 553 binding constants that were measured, or follow from measured constants, ωB97M-V's values with no outer waters were 9.3 powers of ten off on average (185% of their mean size), with a mean error of +9.3. The other methods' average misses were: PBE0-D3(BJ) 10.0, r²SCAN-D4 10.1, LC-ωPBE-D3(BJ) 10.4, CCSD(T) 9.1 (on 188). Between like-charged cases that differ only in the ion or the ligand, the 2741 changes were off by 121% of their measured mean size, and 93% of the 1754 of a power of ten or more had the right sign. Within one oxidation state, the 2708 changes were off by 120% of their measured mean size, and 93% of the 1736 of a power of ten or more had the right sign. The check of ωB97M-V, whose marks were 2 powers of ten, 50% and 85%, was missed."], "members": [{"member": "n = 1", "note": "[Mn(H₂O)₆]²⁺ + C₂O₄²⁻ ⇌ [Mn(C₂O₄)(H₂O)₄] + 2 H₂O.", "ωB97M-V": 13.2, "PBE0-D3(BJ)": 12.9, "r²SCAN-D4": 13.3, "LC-ωPBE-D3(BJ)": 13.4}, {"member": "n = 2", "note": "[Mn(C₂O₄)(H₂O)₄] + C₂O₄²⁻ ⇌ [Mn(C₂O₄)₂(H₂O)₂]²⁻ + 2 H₂O.", "ωB97M-V": 8.7, "PBE0-D3(BJ)": 8.3, "r²SCAN-D4": 8.6, "LC-ωPBE-D3(BJ)": 8.9}], "agreement": {"margin": 0.5, "all methods": {"on_each_member's_sign": {"agree": 2, "disagree": 0}, "on_each_pair's_order": {"agree": 1, "disagree": 0}}, "PBE0-D3(BJ) against ωB97M-V": {"on_each_member's_sign": {"agree": 2, "disagree": 0}, "on_each_pair's_order": {"agree": 1, "disagree": 0}, "mean_difference": -0.35, "mean_absolute_difference_as_percent_of_the_mean_size": 3.2, "mean_absolute_difference_in_changes_between_members_as_percent_of_their_mean_size": 2.2}, "r²SCAN-D4 against ωB97M-V": {"on_each_member's_sign": {"agree": 2, "disagree": 0}, "on_each_pair's_order": {"agree": 1, "disagree": 0}, "mean_difference": 0.0, "mean_absolute_difference_as_percent_of_the_mean_size": 0.9, "mean_absolute_difference_in_changes_between_members_as_percent_of_their_mean_size": 4.4}, "LC-ωPBE-D3(BJ) against ωB97M-V": {"on_each_member's_sign": {"agree": 2, "disagree": 0}, "on_each_pair's_order": {"agree": 1, "disagree": 0}, "mean_difference": 0.2, "mean_absolute_difference_as_percent_of_the_mean_size": 1.8, "mean_absolute_difference_in_changes_between_members_as_percent_of_their_mean_size": 0.0}}}, {"quantity": "the product's shortest bond from the centre to that ligand, in Å", "methods_and_checks": ["B3LYP-D4 in C-PCM water, with no outer waters. Each species' form was chosen by ωB97M-V, allowing for outer waters, and so needn't be its lowest without them, or in another method."], "members": [{"member": "n = 1", "note": "In [Mn(C₂O₄)(H₂O)₄].", "B3LYP-D4": 2.146}, {"member": "n = 2", "note": "In [Mn(C₂O₄)₂(H₂O)₂]²⁻.", "B3LYP-D4": 2.164}]}]}